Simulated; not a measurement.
{"formula": "YCu3O2(SeO3)2Cl", "space_group": "Pmmn", "property": "dielectric response", "method": {"name": "r²SCAN finite displacements for the vibrations and the Born charges, by forces and Berry phases, and HSE06 perturbation theory for the electronic permittivity, at 0 K, in its magnetic order", "program": "dft", "known_error": "In our tests of this method on magnetic insulators in which HSE06 gave a value, most of them with a U, the electronic permittivity was typically 5% from the measured one (12 crystals, whose mean errors reached 10%), and the static one typically 7% (15, many measured at room temperature, whose mean errors reached 21%)."}, "notes": ["Perturbation theory here doesn't take r²SCAN with spin, so the electronic permittivity is HSE06's, on the same structure.", "The indices and the reflectance, at normal incidence, hold well below the gap and above the vibrations, and the polarisability is by Clausius and Mossotti's relation. A single permittivity is a mean over directions, and the single index and the reflectance follow from the mean electronic permittivity. The principal indices are listed lowest first, and the birefringence is their spread.", "Tensors have x along a and y in the plane of a and b, and a Born tensor is that of the atom at its site's listed position, with a row for each direction of the field. An element's sites are numbered in the structure's order.", "The listed frequencies are harmonic, at Γ and transverse, with each degenerate set given once. Stability away from Γ wasn't calculated.", "The remaining notes are on the crystal's structure and ground state.", "r²SCAN can choose the wrong magnetic order, or give one to a crystal that really has none."], "caution": "Some of these results are doubtful; see the notes after them.", "values": {"static_permittivity": null, "electronic_permittivity": 3.72, "ionic_permittivity": null, "refractive_index": 1.93, "principal_refractive_indices": [1.882, 1.946, 1.955], "birefringence": 0.073, "reflectance_below_the_gap": 0.1, "electronic_polarisability_Å3_per_formula_unit": 23.6, "static_permittivity_tensor": null, "electronic_permittivity_tensor": [[3.82, 0, 0], [0, 3.79, 0], [0, 0, 3.54]], "born_charges_e": [{"site": "Y", "mean": 4.33, "tensor": [[4.22, 0, 0], [0, 4.48, 0], [0, 0, 4.27]]}, {"site": "Cu1", "mean": 1.72, "tensor": [[1.25, 0, 0], [0, 2.14, 0], [0, 0, 1.78]]}, {"site": "Cu2", "mean": 1.8, "tensor": [[2.03, 0.14, -0.36], [0.29, 1.66, 0], [-0.06, 0.24, 1.71]]}, {"site": "Se", "mean": 2.61, "tensor": [[3.4, 0, 0], [0, 2.59, 0.77], [0, 0.91, 1.84]]}, {"site": "Cl", "mean": -1.52, "tensor": [[-1.68, 0, 0], [0, -1.71, 0], [0, 0, -1.16]]}, {"site": "O1", "mean": -1.63, "tensor": [[-1.86, 0, 0], [0, -1.68, -0.04], [0, -0.13, -1.35]]}, {"site": "O2", "mean": -1.71, "tensor": [[-0.97, 0, 0], [0, -2.63, -0.23], [0, 0.53, -1.54]]}, {"site": "O3", "mean": -1.66, "tensor": [[-2.24, 0.27, 0.96], [0.66, -1.2, -0.36], [0.27, 0, -1.55]]}], "infrared_active_frequencies_cm-1": [27, 50, 70, 83, 113, 120, 125, 128, 143, 156, 159, 174, 192, 194, 208, 210, 213, 249, 266, 281, 297, 302, 313, 343, 424, 426, 455, 457, 503, 519, 539, 540, 590, 614, 684, 704, 780, 795, 821], "permittivity_that_each_adds": null, "other_optical_frequencies_cm-1": [42, 43, 66, 80, 88, 93, 105, 107, 112, 115, 133, 138, 147, 161, 167, 176, 182, 190, 192, 193, 218, 238, 291, 294, 312, 325, 333, 363, 378, 388, 393, 406, 412, 462, 501, 512, 527, 542, 548, 578, 579, 688, 705, 718, 719, 748, 792, 817], "highest_polar_longitudinal_frequency_cm-1": 825}, "structure": {"origin_choice": 2, "cell": {"a": 6.291, "b": 9.458, "c": 6.99}, "sites": [["Y", "2a", 0.25, 0.25, 0.2646], ["Cu", "2a", 0.25, 0.25, 0.795], ["Cu", "4c", 0, 0, 0], ["Se", "4e", 0.25, 0.5601, 0.591], ["Cl", "2b", 0.25, 0.75, 0.1437], ["O", "4e", 0.25, 0.1114, 0.9955], ["O", "4e", 0.25, 0.1199, 0.5753], ["O", "8g", 0.0384, 0.5877, 0.7396]], "relaxed_in": "r²SCAN", "starting_structure": "a calculated one from the Materials Project"}, "ground_state": {"method": "r²SCAN", "program": "dft", "energy_above_hull_meV_per_atom": 0, "magnetic_order": "ferromagnetic", "kind_of_order_is_decided_in_this_method": false}, "notes_on_the_results": {"notes": ["Those differ slightly, which adds to the error of any difference between the runs, and can by itself fail a check.", "The static permittivity is too unsure to count as a result. It rests on a polar vibration so soft, at 27 cm⁻¹, that a small error in the forces would change it by more than a fifth. As calculated, the static permittivity would be 49.6 along a, 20.0 along b and 8.15 along c, with a mean of 25.9. The polar vibrations' mean frequency, weighted by what each adds and taken over inverse squares, is only roughly 33 cm⁻¹.", "The lowest optical vibration's kinetic energy is 71% Cl and 29% Cu, and the highest one's 92% O.", "Where the gap without exact exchange is narrow or closed, as it is here, HSE06's electronic permittivity can be far off.", "The structure's symmetry forbids piezoelectricity.", "For comparison, the crystal was relaxed again and calculated wholly in PBEsol, with a U of 7 eV on Cu. Its volume there is 0.4% smaller. Its gap on the k-mesh is then 1.43 eV. That gives a mean electronic permittivity of 4.58 and no firm static one, with the lowest vibration at 56i cm⁻¹. That relaxation, and any run in PBEsol with phonons or Berry phases, count in this record's times, but not in its values.", "The remaining notes are on the crystal's structure and ground state.", "The magnetic order is undecided, since the lowest states are too close to rank with confidence.", "The gap depends on the order: in r²SCAN and on the same k-points, another state, with opposed spins and no net moment, has a gap that is 0.11 eV wider.", "Without a U, the gap in r²SCAN of a compound with moments on an open d shell can be several times too narrow."]}, "run_times": {"this_property": ["r²SCAN finite-difference Γ-point phonons with their ground state (30 atoms, 72 k-points, spin-polarised): 21 min on 16 vCPUs (Intel Xeon).", "r²SCAN single point with Berry-phase polarisation, 31 runs (30 atoms, 144 k-points, spin-polarised): 57 s to 5.2 min each on 16 vCPUs, summing to 72 min.", "HSE06 single point (30 atoms, 24 k-points, spin-polarised): 2.4 min on 16 vCPUs (Intel Xeon).", "HSE06 DFPT permittivity and Born charges with their ground state (30 atoms, 24 k-points, further k-points of its own for the field's response, spin-polarised): 18 min on 32 vCPUs (Intel Xeon).", "r²SCAN finite-difference Γ-point phonons with their ground state (30 atoms, 240 k-points, spin-polarised): 2.2 h on 16 vCPUs (Intel Xeon).", "PBEsol+U single point, 2 runs (30 atoms, 24 k-points, spin-polarised): 28 to 37 s each on 4 vCPUs (AMD EPYC).", "PBEsol+U search for the lowest filling of the orbitals (30 atoms, 8 k-points, spin-polarised, light settings): 71 s on 4 vCPUs (AMD EPYC).", "PBEsol+U relaxation, 2 runs (30 atoms, spin-polarised): 22 s (24 k-points, 6 steps) and 24 s (96 k-points, 2 steps) on 16 vCPUs (AMD EPYC).", "PBEsol+U single point with band energies, 3 runs (30 atoms, 96 k-points, spin-polarised): from 23 s (bands at 14 k-points) to 38 s (bands at 54 k-points) on 16 vCPUs (AMD EPYC), summing to 91 s.", "PBEsol+U DFPT Γ-point phonons, permittivity and Born charges with their ground state (30 atoms, 36 k-points, further k-points of its own for the field's response, spin-polarised): 8.1 min on 16 vCPUs (Intel Xeon).", "Together these used 74 vCPU-hours."]}}